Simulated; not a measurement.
{"formula": "Cr3Ga", "space_group": "Pm-3n", "property": "magnetocrystalline anisotropy and orbital moments", "method": {"name": "r²SCAN with spin–orbit coupling, in the projected form, by second variation, summed by tetrahedra, without the spins' canting", "program": "dft", "known_error": "On 20 ferromagnetic metals in our tests, given their measured structures and orders, it had the measured easy direction for 16 and the anisotropy constant within a factor of two for 10, but another order can reverse its sign. r²SCAN has no unique form for spins that can tilt. On 60 random magnets with small cells, in the DFT code but with smearing, older PAW data and coarser k-meshes, the spin–orbit part in its multicollinear form, which we trust less, differed from the projected form's by a median of 21%, and had the other sign for 6."}, "notes": ["The anisotropy is for 0 K, and includes the dipolar energy. We haven't tested the orbital moments against measurements.", "The remaining notes are on the crystal's structure and ground state.", "r²SCAN can give a metal moments that are too large, or that the real one lacks, and can choose the wrong order.", "r²SCAN's large moments on Cr made several metals' volumes over 5% too large in our tests."], "caution": "The crystal's structure or ground state is in some doubt; see the notes after the results.", "structure": {"cell": {"a": 4.859}, "sites": [["Cr", "6c", 0.25, 0, 0.5], ["Ga", "2a", 0, 0, 0]], "relaxed_in": "r²SCAN", "starting_structure": "a measured one from the Crystallography Open Database"}, "values": {"anisotropy_constant_MJ_per_m3": 0.31, "anisotropy_energy_meV_per_magnetic_atom": 0.037, "easy_axis": "[1 −1 −1]", "direction_is_clear_of_the_k_point_error": true, "orbital_moments_μB": {"spins along [1 −1 −1]": {"Cr": -0.012}, "spins along [110]": {"Cr": -0.012}}}, "ground_state": {"method": "r²SCAN", "program": "dft", "energy_above_hull_meV_per_atom": null, "magnetic_order": "antiferromagnetic"}, "notes_on_the_results": {"notes": ["In the calculated order, spins are opposed in all of the Cr–Cr pairs at 2.43 Å and in half at 2.98 Å. The real crystal's pattern can be another.", "Spin–orbit coupling is added to the collinear state by second variation. In r²SCAN the spin moments within atomic spheres are Cr ±2.96 μB.", "The easy axis is [1 −1 −1]. Spins at right angles to it, along [110], cost 0.0370 meV per magnetic atom more, so K = 0.310 MJ/m³, to within about 0.042 from the k-points and how they are summed. The order has less symmetry than the crystal, and these directions are for one of its domains.", "In meV per magnetic atom, the energy along [110] less that along [1 −1 −1] is made of +0.0040 from spin–orbit coupling in second variation with smearing, −0.0015 from removing the smearing and +0.0345 from the dipolar fields between the atoms (without a sample's shape). Half the change in each element's spin–orbit energy is Cr +0.0034, Ga +0.0003. That splits what two elements cause together equally between them, and would add up to the first part if second order were exact.", "Orbital moments are means over a site's atoms, projected on orthogonalised (Löwdin) atomic orbitals, in second variation, and positive where parallel to the atom's spin.", "The dipolar part is summed over the spin density of the run without spin–orbit coupling. It leaves out each atom's field on itself, taking an atom to be all the points that lie nearest to it. With touching spheres as the atoms, it would be +0.0338 meV per magnetic atom, in place of +0.0345.", "In its projected form, r²SCAN sees the spin density only along the direction that is being tested, so a tilt of the spins away from that direction has no exchange field. Symmetry lets the spins cant when they lie along some of these directions. The projected form leaves out the energy of that canting, which can exceed the whole anisotropy, and reverse its sign.", "The finest k-mesh has 4,000 points. The directions' energies are summed on it by tetrahedra, which have no smearing but converge more slowly with the k-mesh. The density, the spin and orbital moments and the elements' shares have a Gaussian smearing of 0.1 eV. The PAW data and the cutoff, of 528 eV, are the defaults of the DFT code.", "The remaining notes are on the crystal's structure and ground state.", "Its volume ends 14% larger than in the measured structure from which it began, which is beyond the usual error.", "In its magnetic order, a distortion strains the crystal by up to 0.2% and shifts atoms by up to 0.09 Å, which is averaged out in the structure that is given.", "The energy above the hull isn't given."]}, "run_times": {"this_property": ["r²SCAN single point (8 atoms, 500 k-points, spin-polarised): 24 s on 4 vCPUs (Intel Xeon).", "NumPy and SciPy, dipolar sum over the spin density: 4 s on 4 vCPUs (Intel Xeon).", "r²SCAN single point with force-theorem magnetic anisotropy, continued from the converged state (8 atoms, 500 k-points, 4,000-point k-mesh for the non-self-consistent bands, spin-polarised): 4.1 min on 4 vCPUs (Intel Xeon).", "Together these used 18 vCPU-minutes."]}}